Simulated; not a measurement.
{"formula": "V3MnFe2", "space_group": "P4/mmm", "property": "electric field gradients and quadrupole couplings", "method": {"name": "r²SCAN", "program": "dft", "known_error": "In our tests on 74 crystals, none a known magnet or with a U, 83 quadrupole couplings lay typically 10% from the measured ones, but small ones can be far off, and in four salts with nearly degenerate d orbitals Fe's Mössbauer splittings were mostly 1.6 to 3 times too large."}, "notes": ["The gradients are for atoms at rest. Vzz is the tensor's principal value of largest size. A coupling is the size of eQVzz/h, for the isotope's tabulated quadrupole moment Q (Stone, IAEA, INDC(NDS)-0833, 2021). A site's number counts its element's sites in the structure's order.", "The gradients are those of the magnetic state, whose order, uneven filling of the orbitals or slight distortion can give a site a gradient or an asymmetry that the structure's symmetry forbids. Where it makes a site's atoms differ, the largest is given. An NQR line leaves out the hyperfine field of that order, which would split it.", "The remaining notes are on the crystal's structure and ground state.", "r²SCAN puts the magnetic metals Cr, Fe and Co too low in energy beside many of their compounds, so one that has been made can seem unstable, most of all where that element is among its competing phases.", "r²SCAN can give a metal moments that are too large, or that the real one lacks, and can choose the wrong order.", "r²SCAN's large moments on V made several metals' volumes over 5% too large in our tests."], "caution": "Some of these results are doubtful; see the notes after them.", "structure": {"cell": {"a": 2.969, "c": 8.936}, "sites": [["V", "1a", 0, 0, 0], ["V", "2g", 0, 0, 0.3297], ["Mn", "1d", 0.5, 0.5, 0.5], ["Fe", "2h", 0.5, 0.5, 0.167]], "relaxed_in": "r²SCAN", "starting_structure": "a calculated one from the Alexandria database"}, "values": {"sites": {"V1": {"Vzz_1e21_V_per_m2": -0.39, "asymmetry": 0.0, "Vzz_axis": "along c", "isotope": "51V", "quadrupole_coupling_size_MHz": 0.492, "highest_NQR_line_MHz": 0.106}, "V2": {"Vzz_1e21_V_per_m2": 0.17, "asymmetry": 0.0, "Vzz_axis": "along c", "isotope": "51V", "quadrupole_coupling_size_MHz": 0.208, "highest_NQR_line_MHz": 0.045}, "Mn": {"Vzz_1e21_V_per_m2": null}, "Fe": {"Vzz_1e21_V_per_m2": -0.04, "asymmetry": 0.0}}}, "ground_state": {"method": "r²SCAN", "program": "dft", "energy_above_hull_meV_per_atom": 29, "magnetic_order": "ferrimagnetic"}, "notes_on_the_results": {"notes": ["In 10²¹ V/m², Vzz comes out as −0.1 (asymmetry 0.00) at Mn. That isn't given as a value, since it changes much with the k-points.", "At V2, a coarser mesh of k-points changes the gradient by 6%.", "By Löwdin's projections, V1's d orbitals hold 3.94 electrons, and dxy + dx²−y² − (dxz + dyz)/2 − dz² is −0.02, with z along the axis of Vzz; V2's d orbitals hold 3.95 electrons, and dxy + dx²−y² − (dxz + dyz)/2 − dz² is 0.00, with z along the axis of Vzz. These counts move charge from anions to cations, so they compare only between sites with like neighbours, and to about 0.03 electron. A positive imbalance makes Vzz more positive, but uneven p orbitals, which aren't counted, often outweigh it.", "At Fe, a coarser mesh of k-points may change the gradient by up to a quarter, or by 0.04 × 10²¹ V/m² where it is small."]}, "run_times": {"this_property": ["r²SCAN single point with electric field gradients, 2 runs (6 atoms, spin-polarised): 31 s (2,250 k-points) and 45 s (4,800 k-points) on 16 vCPUs (AMD EPYC).", "r²SCAN single point (6 atoms, 1,152 k-points, spin-polarised): 62 s on 4 vCPUs (AMD EPYC).", "Together these used 24 vCPU-minutes."]}}